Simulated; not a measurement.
{"formula": "Cs2Se3", "space_group": "Cmc2_1", "property": "phonon spectrum", "method": {"name": "harmonic phonons by finite displacements in r²SCAN+rVV10", "program": "The DFT code for the forces and phonopy 4.13 for the interpolation, with our own scripts for the force constants and sums", "known_error": "In our tests of r²SCAN on insulators without moments, the highest optical frequency at Γ, without any longitudinal shift, was typically 1.3% from the measured one (91 crystals) and the entropy at 298 K 1.2% (62), with nine in ten within about 6 and 4%, but one soft polar mode was 30% too low."}, "notes": ["The force constants are from frozen waves at 6 distinct wavevectors, on a superlattice that is at least 13 Å across.", "The LO–TO splitting is from Born charges and ε∞ found by perturbation theory with r²SCAN.", "The optical frequencies at Γ are without the shift of the longitudinal modes.", "The sums over the modes are given whether or not the crystal survives to each temperature, and leave out anharmonicity and thermal expansion.", "An instability between the calculated wavevectors could be missed, as could a weak one to a uniform strain.", "The Debye temperature is that of a Debye spectrum with the same mean frequency, and can lie far from the usual one, which rests on the sound waves.", "The dispersion's lines are in the reciprocal axes of the conventional cell, and run from Γ up to the wave that doubles the primitive cell. A point with * is interpolated, which is least sure for the lowest branches, and can make a real mode imaginary. At ζ = 0 the longitudinal modes have their shift for that direction.", "Wavevectors q are in the reciprocal axes of the conventional cell. After ≡ comes the shortest equivalent one."], "caution": "The crystal's structure or ground state is in some doubt; see the notes after the results.", "structure": {"cell": {"a": 7.907, "b": 11.497, "c": 8.147}, "sites": [["Cs", "4a", 0, 0.076, 0], ["Cs", "4a", 0, 0.4052, 0.2213], ["Se", "4a", 0, 0.2877, 0.6777], ["Se", "8b", 0.2375, 0.3328, 0.8463]], "relaxed_in": "r²SCAN+rVV10", "starting_structure": "a measured one from the Crystallography Open Database"}, "values": {"has_imaginary_modes": false, "highest_frequency_cm-1": 253, "optical_frequencies_at_gamma_cm-1": [28, 29, 32, 43, 49, 53, 54, 57, 60, 61, 63, 74, 75, 80, 83, 91, 94, 97, 98, 105, 116, 127, 130, 240, 245, 251, 252], "highest_longitudinal_frequency_at_gamma_cm-1": 253, "frequencies_at_zone_boundary_cm-1": {"q = (1/2, 1/2, 0)": [20, 29, 34, 34, 39, 42, 47, 51, 52, 52, 56, 60, 62, 64, 70, 74, 83, 84, 90, 90, 99, 101, 110, 112, 125, 127, 245, 246, 251, 252], "q = (0, 0, 1/2)": [23, 23, 27, 27, 32, 32, 39, 39, 51, 51, 55, 55, 63, 63, 80, 80, 80, 80, 96, 96, 99, 99, 110, 110, 129, 129, 243, 243, 252, 252], "q = (1/2, 1/2, 1/2)": [28, 28, 34, 34, 42, 42, 47, 47, 52, 52, 58, 58, 64, 64, 72, 72, 86, 86, 88, 88, 100, 100, 111, 111, 125, 125, 244, 244, 251, 251], "q = (1, 0, 0) ≡ (0, 1, 0)": [30, 32, 37, 37, 39, 45, 47, 49, 52, 54, 58, 63, 66, 71, 76, 76, 78, 81, 86, 89, 91, 95, 108, 115, 129, 132, 240, 245, 250, 253], "q = (1, 0, 1/2) ≡ (0, 1, 1/2)": [33, 33, 34, 34, 46, 46, 48, 48, 51, 51, 60, 60, 69, 69, 77, 77, 80, 80, 87, 87, 91, 91, 113, 113, 130, 130, 243, 243, 251, 251]}, "dispersion_cm-1": {"(ζ, 0, 0)": {"ζ = 0": [0, 0, 0, 28, 29, 32, 43, 53, 54, 55, 57, 60, 61, 63, 74, 75, 80, 85, 91, 94, 97, 101, 105, 116, 127, 130, 245, 251, 252, 253], "ζ = 1/2*": [29, 29, 35, 38, 39, 42, 44, 46, 48, 49, 57, 60, 62, 68, 71, 76, 82, 86, 88, 89, 97, 102, 110, 113, 125, 127, 245, 246, 250, 253], "ζ = 1": [30, 32, 37, 37, 39, 45, 47, 49, 52, 54, 58, 63, 66, 71, 76, 76, 78, 81, 86, 89, 91, 95, 108, 115, 129, 132, 240, 245, 250, 253]}, "(0, ζ, 0)": {"ζ = 0": [0, 0, 0, 28, 29, 32, 43, 49, 53, 54, 57, 60, 61, 64, 74, 75, 80, 83, 91, 94, 98, 105, 115, 116, 127, 132, 240, 245, 251, 253], "ζ = 1/2*": [16, 21, 30, 33, 38, 46, 46, 49, 50, 54, 56, 57, 61, 66, 73, 79, 79, 81, 89, 92, 96, 102, 111, 116, 128, 131, 240, 245, 251, 253], "ζ = 1": [30, 32, 37, 37, 39, 45, 47, 49, 52, 54, 58, 63, 66, 71, 76, 76, 78, 81, 86, 89, 91, 95, 108, 115, 129, 132, 240, 245, 250, 253]}, "(0, 0, ζ)": {"ζ = 0": [0, 0, 0, 28, 29, 32, 43, 49, 53, 54, 58, 61, 61, 63, 75, 80, 83, 84, 91, 94, 97, 98, 107, 116, 129, 130, 240, 245, 252, 253], "ζ = 1/4*": [12, 15, 21, 29, 30, 30, 39, 49, 50, 53, 55, 59, 63, 63, 76, 79, 82, 83, 93, 96, 98, 98, 108, 114, 129, 130, 241, 245, 252, 253], "ζ = 1/2": [23, 23, 27, 27, 32, 32, 39, 39, 51, 51, 55, 55, 63, 63, 80, 80, 80, 80, 96, 96, 99, 99, 110, 110, 129, 129, 243, 243, 252, 252]}}, "density_of_states": {"bin_width_cm-1": 20, "percent_of_modes": [1, 14, 23, 15, 17, 8, 7, 0, 0, 0, 0, 0, 13]}, "mean_frequency_cm-1": 93, "mean_frequency_by_element_cm-1": {"Cs": 58, "Se": 117}, "debye_temperature_of_the_mean_frequency_K": 179, "widest_gap_cm-1": 108, "branch_groups": [{"branches": 24, "range_cm-1": [0, 116], "kinetic_energy_percent": {"Se": 51, "Cs": 49}}, {"branches": 2, "range_cm-1": [125, 132], "kinetic_energy_percent": {"Se": 93}}, {"branches": 4, "range_cm-1": [240, 253], "kinetic_energy_percent": {"Se": 100}}], "zero_point_energy_meV_per_atom": 17.3, "vibrational_free_energy_meV_per_atom": {"50 K": 15, "100 K": 5, "200 K": -30, "298 K": -77, "600 K": -266, "1000 K": -575}, "vibrational_entropy_J_per_K_mol_atoms": {"50 K": 12.6, "100 K": 25.4, "200 K": 41.0, "298 K": 50.6, "600 K": 67.8, "1000 K": 80.5}, "isochoric_heat_capacity_J_per_K_mol_atoms": {"50 K": 15.6, "100 K": 20.9, "200 K": 23.7, "298 K": 24.3, "600 K": 24.8, "1000 K": 24.9}, "isochoric_specific_heat_at_298_K_J_per_g_K": 0.242, "mean_on_site_force_constant_N_per_m": {"Cs": 31, "Se": 90}, "rms_displacement_along_one_axis_at_298_K_Å": {"Cs": 0.172, "Se": 0.167}, "rms_displacement_along_one_axis_at_0_K_Å": {"Cs": 0.051, "Se": 0.054}, "rms_displacement_by_axis_at_298_K_Å": {"Cs": {"a": 0.186, "b": 0.156, "c": 0.174}, "Se": {"a": 0.164, "b": 0.165, "c": 0.173}}}, "ground_state": {"method": "r²SCAN+rVV10", "program": "dft", "energy_above_hull_meV_per_atom": 0, "magnetic_order": "none"}, "notes_on_the_results": {"notes": ["The zone's boundary is listed only where a wave doubles the cell. The softest mode there has 56% of its kinetic energy on Cs and 44% on Se.", "The remaining notes are on the crystal's structure and ground state.", "At its size, the gap in r²SCAN+rVV10 is typically 20 to 40% too narrow, by our tests, and can be under half the real one."]}, "run_times": {"this_property": ["r²SCAN+rVV10 single point (10 atoms, 64 k-points): 28 s on 4 vCPUs (AMD EPYC).", "r²SCAN+rVV10 single point, 75 runs: from 7 s (10 atoms, 64 k-points) to 28 s (20 atoms, 32 k-points) on 16 vCPUs (AMD EPYC), summing to 21 min.", "r²SCAN DFPT permittivity and Born charges with their ground state (10 atoms, 60 k-points, further k-points of its own for the field's response): 72 s on 4 vCPUs (AMD EPYC 9R45).", "phonopy, phonon spectrum and thermal properties from given force constants (10 atoms): 2 s on 4 vCPUs (AMD EPYC).", "phonopy, phonon density of states from given force constants (10 atoms): 2 s on 4 vCPUs (AMD EPYC).", "phonopy, phonon dispersion from given force constants (10 atoms): 2 s on 4 vCPUs (AMD EPYC).", "Together these used 5.8 vCPU-hours."]}}